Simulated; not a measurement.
{"material": "amorphous Zn₇₃Hf₂₀Ga₇ oxide", "nominal_atomic_percent": {"Ga": 3.13, "Hf": 8.95, "O": 55.26, "Zn": 32.66}, "how_its_cells_were_made": "The learned potential PET-MAD-S 1.6 cooled 6 melts of about 100 atoms (starting temperature 3700 to 4400 K) at 81 to 96 K/ps, with its pressure corrected to DFT's, to 45% of their starting temperature, and then to 300 K in a few ps. VASP, in r²SCAN+rVV10 without spin, then relaxed each glass's atoms and volume at 0 K. Springs kept the hot anions from pairing. So fast a quench leaves more disorder than a real glass has, and the composition may really crystallise or unmix.", "cell": "Number 5 of 6. One cell's values scatter about the glass's.", "atoms_in_the_cell": {"Ga": 4, "Hf": 9, "O": 57, "Zn": 33}, "structure": {"method": "A learned potential's quench, last relaxed in r²SCAN+rVV10 by our DFT code.", "cubic_cell_side_angstrom": 10.837, "positions_angstrom": {"Ga": [[2.24, 7.45, 8.78], [5.44, 3.29, 9.34], [0.4, 5.56, 3.48], [7.41, 4.8, 6.99]], "Hf": [[0.46, 9.32, 10.29], [7.25, 1.68, 6.95], [4.95, 8.4, 6.67], [6.27, 0.29, 1.27], [3.8, 0.63, 8.31], [0.93, 2.24, 3.09], [10.04, 0.32, 4.85], [0.53, 1.4, 7.91], [2.82, 10.53, 2.42]], "O": [[7.45, 10.83, 8.3], [5.31, 1.38, 7.36], [9.58, 9.31, 4.12], [0.22, 4.03, 2.6], [2.15, 6.08, 3.16], [9.42, 4.3, 10.58], [1.01, 6.18, 8.23], [8.37, 0.4, 5.83], [6.82, 9.3, 0.32], [4.0, 4.49, 8.93], [9.99, 9.55, 1.16], [6.12, 4.43, 10.7], [2.43, 1.45, 6.82], [6.9, 7.24, 3.23], [8.6, 5.4, 8.25], [4.38, 7.21, 0.75], [0.34, 2.33, 5.16], [10.7, 5.46, 5.27], [1.94, 10.23, 0.52], [10.03, 6.88, 3.04], [9.46, 8.11, 6.78], [7.93, 1.09, 0.42], [4.01, 0.32, 4.01], [2.75, 4.73, 6.44], [4.52, 10.07, 1.47], [8.08, 4.08, 2.54], [2.76, 3.02, 3.9], [10.77, 1.81, 1.24], [5.21, 4.53, 3.34], [0.5, 3.47, 7.79], [7.74, 6.7, 0.71], [3.78, 7.17, 7.89], [1.19, 0.22, 3.78], [1.48, 9.12, 8.5], [5.46, 2.08, 1.97], [10.63, 0.23, 9.49], [3.26, 4.33, 0.91], [9.45, 1.58, 3.38], [8.28, 3.54, 5.9], [6.36, 1.98, 4.92], [4.4, 9.85, 9.31], [1.99, 8.66, 2.69], [2.11, 1.54, 9.23], [4.34, 7.42, 5.0], [6.06, 5.73, 6.25], [1.16, 7.86, 5.49], [7.06, 10.56, 2.93], [1.93, 7.67, 10.61], [9.25, 2.0, 8.02], [0.26, 10.8, 6.53], [2.47, 1.6, 1.78], [3.72, 9.95, 6.73], [9.86, 8.05, 9.74], [6.45, 9.31, 5.47], [6.51, 8.2, 7.91], [6.75, 3.42, 8.09], [4.77, 1.74, 10.02]], "Zn": [[8.56, 8.4, 0.25], [4.37, 5.49, 10.69], [8.72, 0.79, 9.54], [8.32, 6.04, 2.47], [7.6, 8.92, 3.9], [7.85, 5.33, 10.22], [3.69, 9.0, 10.83], [9.65, 3.73, 8.85], [1.33, 1.28, 0.09], [10.2, 3.74, 6.02], [7.91, 9.33, 6.97], [5.66, 6.13, 4.32], [9.33, 0.51, 1.67], [3.34, 4.57, 2.81], [2.66, 0.12, 5.42], [9.58, 3.42, 1.36], [2.1, 4.37, 8.39], [3.86, 2.51, 0.75], [1.44, 6.1, 6.28], [4.41, 5.42, 7.17], [6.13, 7.67, 1.4], [0.01, 8.73, 2.69], [6.27, 3.9, 1.77], [9.86, 6.85, 8.28], [0.44, 8.96, 6.92], [2.66, 7.73, 4.28], [5.89, 0.08, 4.57], [6.32, 9.51, 9.29], [2.51, 7.02, 1.49], [9.98, 7.47, 5.04], [7.93, 2.79, 4.03], [4.74, 2.47, 3.86], [2.25, 3.04, 5.76]]}}, "density": {"method": "The volume that VASP's r²SCAN+rVV10 gave after the learned potential's quench.", "known_error": "It was 4% from the measured density (root mean square) in 45 oxide glasses and dense films.", "g_per_cm3": 6.46}, "thermal_conductivity": {"method": "Calculated by the harmonic theory of Allen and Feldman, in r²SCAN+rVV10 without spin, by our plane-wave PAW DFT code. That relaxed the cell's atoms again at its volume, to 0.003 eV/Å, and found its force constants by perturbation theory, at 500 eV and Γ. They were interpolated to 4×4×4 wavevectors, with the long-ranged forces of the Born charges. A mode's diffusivity sums its couplings to the others by the heat flux, and we gave that sum's delta function a Gaussian's standard deviation of 0.92 meV, which is four spacings of the lower half of the modes. The modes have Bose–Einstein statistics, and the structure is frozen at every temperature. Anharmonicity, the long free paths of sound waves, any electrons' heat and a film's interfaces are left out.", "known_error": "It usually reads low, and it failed its check on films. For about 55 bulk oxide glasses at room temperature, it gave a median 0.8 of the measured value, and 0.65 to 1.1 for eight in ten. About a quarter of those were measured as diffusivities, which we multiplied by our own heat capacities. For 19 oxide and nitride films the median was 0.8 too, but that range was 0.5 to 1.6, and it predicted the changes between one laboratory's films no better than assuming none. In–Zn and In–Ga–Zn oxides read 0.45 to 0.75, and no oxide of Hf or Zr could be checked. Other temperatures are nearly unchecked, and the cold values can be much lower still, as Si₃N₄'s was at 100 K.", "cautions": ["Some of these results are doubtful; see the notes after them."], "at_300_k_w_per_m_k": 0.759, "along_x_y_and_z_at_300_k_w_per_m_k": [0.831, 0.687, 0.758], "by_temperature_w_per_m_k": {"100 K": 0.442, "150 K": 0.57, "200 K": 0.657, "250 K": 0.717, "300 K": 0.759, "400 K": 0.809, "500 K": 0.837, "600 K": 0.853}, "notes_on_the_results": {"cautions": ["In this cell, the Bragg reflections are near or over our limit for a glass, so there may be some crystalline order."]}}, "dielectric_response": {"method": "Perturbation theory in r²SCAN+rVV10 by our DFT code, on a shifted 2×2×2 mesh, with the ions' part from the harmonic modes at Γ. One soft mode can dominate that part in a cell.", "known_error": "These weren't themselves checked against measurements. In 356 oxide cells both constants were a median 2% above those of a method in VASP, whose static constant erred by about 25% against measured oxides. That one was 1.6 to 1.8 times too high for five of nine films with much La or Zr, and only 0.4 to 0.6 of the four highest measured constants, those of Nb₂O₅, SrTa₂O₆, LaLuO₃ and a bismuth borate.", "electronic_dielectric_constant": 4.02, "static_dielectric_constant": 13.1, "mean_born_charges_e": {"Ga": 2.78, "Hf": 4.8, "O": -2.17, "Zn": 2.1}}, "run_times": ["r²SCAN+rVV10 relaxation, perturbation theory with a field and Allen–Feldman sums in our DFT code (103 atoms): 838 s on 16 vCPUs (AMD EPYC)."]}